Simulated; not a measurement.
{"formula": "SrAg2Al5", "space_group": "Immm", "property": "plasma frequency and Fermi velocity", "method": {"name": "r²SCAN", "program": "The DFT code and BoltzTraP2 26.3.1", "known_error": "In our tests on 28 metals, its plasma frequencies missed the measured ones by 13% in the median and were mostly too high, most of all in the magnets Fe and FeSn, at 1.7 and 2.6 times the measured."}, "notes": ["BoltzTraP2 interpolated the bands from 244 irreducible k-points. The sums over the Fermi surface are at 300 K, without spin–orbit coupling. The plasma frequency is Drude's, unscreened. All electrons are taken to have one mean free path λ, which isn't calculated. Correlations that make electrons heavier are left out."], "values": {"plasma_frequency_eV": 5.31, "rms_fermi_velocity_1e5_m_per_s": 9.21, "resistivity_times_mean_free_path_1e-16_ohm_m2": 16.5, "lowest_plasma_frequency_eV": 4.56, "highest_plasma_frequency_eV": 6.33, "resistivity_times_mean_free_path_along_best_axis_1e-16_ohm_m2": 11.8, "resistivity_times_mean_free_path_along_worst_axis_1e-16_ohm_m2": 22.3}, "structure": {"cell": {"a": 4.171, "b": 7.497, "c": 10.139}, "sites": [["Sr", "2a", 0, 0, 0], ["Ag", "4j", 0.5, 0, 0.2499], ["Al", "2d", 0.5, 0, 0.5], ["Al", "8l", 0, 0.1839, 0.3573]], "relaxed_in": "r²SCAN", "starting_structure": "a calculated one from the Open Quantum Materials Database"}, "ground_state": {"method": "r²SCAN", "program": "dft", "energy_above_hull_meV_per_atom": 18, "magnetic_order": "none"}, "notes_on_the_results": {"notes": ["The plasma frequency is 6.33 eV along a, 4.88 along c and 4.56 along b, with a root mean square of 5.31. On their own k-mesh, these sums have 0.25 states per eV and atom at the Fermi level.", "The resistivity times λ is 11.8 × 10⁻¹⁶ Ω m² along a, 19.1 along c and 22.3 along b, with a harmonic mean of 16.5."]}, "run_times": {"this_property": ["r²SCAN single point with band energies (8 atoms, 288 k-points, bands at 98 k-points): 15 s on 4 vCPUs (AMD EPYC).", "r²SCAN single point with band energies, 2 runs (8 atoms, 288 k-points): 11 s (bands at 244 k-points) and 15 s (bands at 320 k-points) on 16 vCPUs (AMD EPYC).", "BoltzTraP2, band interpolation and Boltzmann transport, 2 runs (8 atoms, 4 bands): 10 s (98 irreducible k-points) and 13 s (244 irreducible k-points) on 4 vCPUs (AMD EPYC).", "Together these used 9.5 vCPU-minutes."]}}